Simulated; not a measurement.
{"formula": "Ba2Y2O5", "space_group": "C2/m", "property": "spin–orbit splittings at the band edges", "method": {"name": "r²SCAN with spin–orbit coupling", "program": "dft", "known_error": "In our tests on 11 semiconductors with no atom heavier than tellurium, r²SCAN's split-off energies were typically 5% under the measured ones (in Carrier and Wei, arXiv:cond-mat/0403409), while its gaps are usually too narrow, and its spin splittings have had only one test against measurement (Sakano et al., arXiv:1205.3005)."}, "notes": ["The bands, and so the gap, were made self-consistent with spin–orbit coupling, with no atom moved.", "The crystal has an inversion, which with time reversal keeps every level twofold, so no band's spins are split.", "Coordinates of k are in the reciprocal axes of the conventional cell.", "The remaining notes are on the crystal's structure and ground state.", "The gap in r²SCAN is typically 20 to 30% too narrow, by our tests."], "caution": "The crystal's structure or ground state is in some doubt; see the notes after the results.", "structure": {"cell": {"a": 12.346, "b": 4.299, "c": 7.082, "beta": 123.71}, "sites": [["Ba", "4i", 0.3702, 0, 0.0214], ["Y", "4i", 0.1125, 0, 0.4132], ["O", "2a", 0, 0, 0], ["O", "4i", 0.1133, 0, 0.7265], ["O", "4i", 0.3442, 0, 0.6188]], "relaxed_in": "r²SCAN", "starting_structure": "a calculated one from the Alexandria database"}, "values": {"r²SCAN_gap_without_the_coupling_eV": 3.34, "r²SCAN_gap_with_the_coupling_eV": 3.34, "valence_top_at": "zone-boundary point k = (1, 0, 0)", "conduction_bottom_at": "near k = (1, 0.33, 0)", "valence_spin_splitting_meV": 0, "valence_spin_splitting_coefficient_α_eV_Å": 0, "conduction_spin_splitting_meV": 0, "conduction_spin_splitting_coefficient_α_eV_Å": 0}, "ground_state": {"method": "r²SCAN", "program": "dft", "energy_above_hull_meV_per_atom": 56, "magnetic_order": "none"}, "notes_on_the_results": {"notes": ["Without the coupling, neither edge is a threefold level that lies clear of the other bands, so no split-off energy is given.", "The remaining notes are on the crystal's structure and ground state.", "Another structure of this formula, one built by analogy in space group Pbam, lies 5 meV per atom below the crystal."]}, "run_times": {"this_property": ["r²SCAN+SOC single point with band energies (9 atoms, 72 k-points, with a search for the band edges over many further k-points): 13 s on 16 vCPUs (AMD EPYC)."]}}